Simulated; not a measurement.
{"series": "dissociative adsorption, as the strain changes (reaction: Si₂H₆(g) → SiH₃* + SiH₃*; crystal: Ge; face: (001)-2×1; cover of the other sites: none; at whichever two nearby dimer atoms give the lowest path (bare Ge and bare Ge))", "what_changes": "the strain", "about": "These values are gathered from the members' own records, and the series may have further members that aren't given here. A pair of members is compared in the methods that have both. The methods disagree on it if two put it in opposite orders, each by more than any stated margin, and it's otherwise too close to tell if one is within that margin. Signs are counted likewise. A percentage is null where the mean size is within the margin. Agreement between methods doesn't show that they're right.", "quantities": [{"quantity": "the barrier from the lowest earlier minimum on the surface to the saddle, in eV", "methods_and_checks": ["Plane-wave PAW DFT on slabs in the DFT code, with no zero-point terms. A learned potential proposed the structures, r²SCAN+rVV10 converged them, and any other method is a single point on those. This sort of step missed our check against measurements. Against 3 measured activation energies of hydrides' and HCl's sticking on Si(001) and Ge(001), with zero-point terms added and the lowest of our mechanisms for each, r²SCAN+rVV10 was off by 0.33 eV on average (98% of their mean size), and too low in each. On the same structures the error was 0.26 eV (77%) in HSE06-D3(BJ), 0.21 eV (62%) in rev-vdW-DF2, 0.19 eV (57%) in RPBE. An apparent activation energy of sticking is only a rough measure of the saddle's energy from the gas. RPBE has no dispersion term, so can put a state that dispersion binds, as it does a large adsorbed molecule, far too high. The methods' agreement is therefore also counted without it."], "members": [{"member": "strained by −3.0% in its plane", "note": "Its value was withheld."}, {"member": "strained by −1.5% in its plane", "r²SCAN+rVV10": 0.94, "HSE06-D3(BJ)": 1.08, "rev-vdW-DF2": 0.98, "RPBE": 0.74}, {"member": "none", "note": "Its own record lists a doubt.", "r²SCAN+rVV10": 0.91, "HSE06-D3(BJ)": 1.05, "rev-vdW-DF2": 0.96, "RPBE": 0.72}, {"member": "strained by +1.5% in its plane", "note": "Its value was withheld."}], "agreement": {"margin": 0.03, "all methods but RPBE": {"on_each_member's_sign": {"agree": 2, "disagree": 0}, "on_each_pair's_order": {"agree": 0, "disagree": 0, "too_close_to_tell": 1}}, "all methods": {"on_each_member's_sign": {"agree": 2, "disagree": 0}, "on_each_pair's_order": {"agree": 0, "disagree": 0, "too_close_to_tell": 1}}, "HSE06-D3(BJ) against r²SCAN+rVV10": {"on_each_member's_sign": {"agree": 2, "disagree": 0}, "on_each_pair's_order": {"agree": 0, "disagree": 0, "too_close_to_tell": 1}, "mean_difference": 0.14, "mean_absolute_difference_as_percent_of_the_mean_size": 15.1, "mean_absolute_difference_in_changes_between_members_as_percent_of_their_mean_size": null}, "rev-vdW-DF2 against r²SCAN+rVV10": {"on_each_member's_sign": {"agree": 2, "disagree": 0}, "on_each_pair's_order": {"agree": 0, "disagree": 0, "too_close_to_tell": 1}, "mean_difference": 0.045, "mean_absolute_difference_as_percent_of_the_mean_size": 4.9, "mean_absolute_difference_in_changes_between_members_as_percent_of_their_mean_size": null}, "RPBE against r²SCAN+rVV10": {"on_each_member's_sign": {"agree": 2, "disagree": 0}, "on_each_pair's_order": {"agree": 0, "disagree": 0, "too_close_to_tell": 1}, "mean_difference": -0.195, "mean_absolute_difference_as_percent_of_the_mean_size": 21.1, "mean_absolute_difference_in_changes_between_members_as_percent_of_their_mean_size": null}}}, {"quantity": "the largest rise on the whole way from the reactants to the products, any desorption included, in eV", "methods_and_checks": ["Plane-wave PAW DFT on slabs in the DFT code, with no zero-point terms. A learned potential proposed the structures, r²SCAN+rVV10 converged them, and any other method is a single point on those. This sort of step missed our check against measurements. Against 3 measured activation energies of hydrides' and HCl's sticking on Si(001) and Ge(001), with zero-point terms added and the lowest of our mechanisms for each, r²SCAN+rVV10 was off by 0.33 eV on average (98% of their mean size), and too low in each. On the same structures the error was 0.26 eV (77%) in HSE06-D3(BJ), 0.21 eV (62%) in rev-vdW-DF2, 0.19 eV (57%) in RPBE. An apparent activation energy of sticking is only a rough measure of the saddle's energy from the gas. RPBE has no dispersion term, so can put a state that dispersion binds, as it does a large adsorbed molecule, far too high. The methods' agreement is therefore also counted without it."], "members": [{"member": "strained by −3.0% in its plane", "note": "Its value was withheld."}, {"member": "strained by −1.5% in its plane", "r²SCAN+rVV10": 0.94, "HSE06-D3(BJ)": 1.08, "rev-vdW-DF2": 0.98, "RPBE": 1.17}, {"member": "none", "note": "Its own record lists a doubt.", "r²SCAN+rVV10": 0.91, "HSE06-D3(BJ)": 1.05, "rev-vdW-DF2": 0.96, "RPBE": 1.11}, {"member": "strained by +1.5% in its plane", "note": "Its value was withheld."}], "agreement": {"margin": 0.03, "all methods but RPBE": {"on_each_member's_sign": {"agree": 2, "disagree": 0}, "on_each_pair's_order": {"agree": 0, "disagree": 0, "too_close_to_tell": 1}}, "all methods": {"on_each_member's_sign": {"agree": 2, "disagree": 0}, "on_each_pair's_order": {"agree": 0, "disagree": 0, "too_close_to_tell": 1}}, "HSE06-D3(BJ) against r²SCAN+rVV10": {"on_each_member's_sign": {"agree": 2, "disagree": 0}, "on_each_pair's_order": {"agree": 0, "disagree": 0, "too_close_to_tell": 1}, "mean_difference": 0.14, "mean_absolute_difference_as_percent_of_the_mean_size": 15.1, "mean_absolute_difference_in_changes_between_members_as_percent_of_their_mean_size": null}, "rev-vdW-DF2 against r²SCAN+rVV10": {"on_each_member's_sign": {"agree": 2, "disagree": 0}, "on_each_pair's_order": {"agree": 0, "disagree": 0, "too_close_to_tell": 1}, "mean_difference": 0.045, "mean_absolute_difference_as_percent_of_the_mean_size": 4.9, "mean_absolute_difference_in_changes_between_members_as_percent_of_their_mean_size": null}, "RPBE against r²SCAN+rVV10": {"on_each_member's_sign": {"agree": 2, "disagree": 0}, "on_each_pair's_order": {"agree": 0, "disagree": 0, "too_close_to_tell": 1}, "mean_difference": 0.215, "mean_absolute_difference_as_percent_of_the_mean_size": 23.2, "mean_absolute_difference_in_changes_between_members_as_percent_of_their_mean_size": null}}}, {"quantity": "the saddle's energy from the gas, in eV", "methods_and_checks": ["Plane-wave PAW DFT on slabs in the DFT code, with no zero-point terms. A learned potential proposed the structures, r²SCAN+rVV10 converged them, and any other method is a single point on those. This sort of step missed our check against measurements. Against 3 measured activation energies of hydrides' and HCl's sticking on Si(001) and Ge(001), with zero-point terms added and the lowest of our mechanisms for each, r²SCAN+rVV10 was off by 0.33 eV on average (98% of their mean size), and too low in each. On the same structures the error was 0.26 eV (77%) in HSE06-D3(BJ), 0.21 eV (62%) in rev-vdW-DF2, 0.19 eV (57%) in RPBE. An apparent activation energy of sticking is only a rough measure of the saddle's energy from the gas. RPBE has no dispersion term, so can put a state that dispersion binds, as it does a large adsorbed molecule, far too high. The methods' agreement is therefore also counted without it."], "members": [{"member": "strained by −3.0% in its plane", "note": "Its value was withheld."}, {"member": "strained by −1.5% in its plane", "r²SCAN+rVV10": 0.41, "HSE06-D3(BJ)": 0.32, "rev-vdW-DF2": 0.57, "RPBE": 1.17}, {"member": "none", "note": "Its own record lists a doubt.", "r²SCAN+rVV10": 0.37, "HSE06-D3(BJ)": 0.3, "rev-vdW-DF2": 0.52, "RPBE": 1.11}, {"member": "strained by +1.5% in its plane", "note": "Its value was withheld."}], "agreement": {"margin": 0.03, "all methods but RPBE": {"on_each_member's_sign": {"agree": 2, "disagree": 0}, "on_each_pair's_order": {"agree": 0, "disagree": 0, "too_close_to_tell": 1}}, "all methods": {"on_each_member's_sign": {"agree": 2, "disagree": 0}, "on_each_pair's_order": {"agree": 0, "disagree": 0, "too_close_to_tell": 1}}, "HSE06-D3(BJ) against r²SCAN+rVV10": {"on_each_member's_sign": {"agree": 2, "disagree": 0}, "on_each_pair's_order": {"agree": 0, "disagree": 0, "too_close_to_tell": 1}, "mean_difference": -0.08, "mean_absolute_difference_as_percent_of_the_mean_size": 20.5, "mean_absolute_difference_in_changes_between_members_as_percent_of_their_mean_size": 50.0}, "rev-vdW-DF2 against r²SCAN+rVV10": {"on_each_member's_sign": {"agree": 2, "disagree": 0}, "on_each_pair's_order": {"agree": 1, "disagree": 0}, "mean_difference": 0.155, "mean_absolute_difference_as_percent_of_the_mean_size": 39.7, "mean_absolute_difference_in_changes_between_members_as_percent_of_their_mean_size": 25.0}, "RPBE against r²SCAN+rVV10": {"on_each_member's_sign": {"agree": 2, "disagree": 0}, "on_each_pair's_order": {"agree": 1, "disagree": 0}, "mean_difference": 0.75, "mean_absolute_difference_as_percent_of_the_mean_size": 192.3, "mean_absolute_difference_in_changes_between_members_as_percent_of_their_mean_size": 50.0}}}, {"quantity": "the adsorption energy, in eV", "methods_and_checks": ["Plane-wave PAW DFT on slabs in the DFT code, with no zero-point terms. A learned potential proposed the structures, r²SCAN+rVV10 converged them, and any other method is a single point on those. This sort of step missed our check against measurements. Against 3 measured activation energies of hydrides' and HCl's sticking on Si(001) and Ge(001), with zero-point terms added and the lowest of our mechanisms for each, r²SCAN+rVV10 was off by 0.33 eV on average (98% of their mean size), and too low in each. On the same structures the error was 0.26 eV (77%) in HSE06-D3(BJ), 0.21 eV (62%) in rev-vdW-DF2, 0.19 eV (57%) in RPBE. An apparent activation energy of sticking is only a rough measure of the saddle's energy from the gas. RPBE has no dispersion term, so can put a state that dispersion binds, as it does a large adsorbed molecule, far too high. The methods' agreement is therefore also counted without it."], "members": [{"member": "strained by −3.0% in its plane", "note": "Its own record lists a doubt.", "r²SCAN+rVV10": -0.54, "HSE06-D3(BJ)": -0.73, "rev-vdW-DF2": -0.45, "RPBE": 0.23}, {"member": "strained by −1.5% in its plane", "r²SCAN+rVV10": -0.53, "HSE06-D3(BJ)": -0.76, "rev-vdW-DF2": -0.41, "RPBE": 0.44}, {"member": "none", "note": "Its own record lists a doubt.", "r²SCAN+rVV10": -0.54, "HSE06-D3(BJ)": -0.75, "rev-vdW-DF2": -0.44, "RPBE": 0.38}, {"member": "strained by +1.5% in its plane", "note": "Its own record lists a doubt.", "r²SCAN+rVV10": -0.55, "HSE06-D3(BJ)": -0.75, "rev-vdW-DF2": -0.44, "RPBE": 0.37}], "agreement": {"margin": 0.03, "all methods but RPBE": {"on_each_member's_sign": {"agree": 4, "disagree": 0}, "on_each_pair's_order": {"agree": 0, "disagree": 0, "too_close_to_tell": 6}}, "all methods": {"on_each_member's_sign": {"agree": 0, "disagree": 4}, "on_each_pair's_order": {"agree": 0, "disagree": 0, "too_close_to_tell": 6}}, "HSE06-D3(BJ) against r²SCAN+rVV10": {"on_each_member's_sign": {"agree": 4, "disagree": 0}, "on_each_pair's_order": {"agree": 0, "disagree": 0, "too_close_to_tell": 6}, "mean_difference": -0.207, "mean_absolute_difference_as_percent_of_the_mean_size": 38.4, "mean_absolute_difference_in_changes_between_members_as_percent_of_their_mean_size": null}, "rev-vdW-DF2 against r²SCAN+rVV10": {"on_each_member's_sign": {"agree": 4, "disagree": 0}, "on_each_pair's_order": {"agree": 0, "disagree": 0, "too_close_to_tell": 6}, "mean_difference": 0.105, "mean_absolute_difference_as_percent_of_the_mean_size": 19.4, "mean_absolute_difference_in_changes_between_members_as_percent_of_their_mean_size": null}, "RPBE against r²SCAN+rVV10": {"on_each_member's_sign": {"agree": 0, "disagree": 4}, "on_each_pair's_order": {"agree": 0, "disagree": 0, "too_close_to_tell": 6}, "mean_difference": 0.895, "mean_absolute_difference_as_percent_of_the_mean_size": 165.7, "mean_absolute_difference_in_changes_between_members_as_percent_of_their_mean_size": null}}}, {"quantity": "the reaction energy, in eV", "methods_and_checks": ["Plane-wave PAW DFT on slabs in the DFT code, with no zero-point terms. A learned potential proposed the structures, r²SCAN+rVV10 converged them, and any other method is a single point on those. This sort of step missed our check against measurements. Against 3 measured activation energies of hydrides' and HCl's sticking on Si(001) and Ge(001), with zero-point terms added and the lowest of our mechanisms for each, r²SCAN+rVV10 was off by 0.33 eV on average (98% of their mean size), and too low in each. On the same structures the error was 0.26 eV (77%) in HSE06-D3(BJ), 0.21 eV (62%) in rev-vdW-DF2, 0.19 eV (57%) in RPBE. An apparent activation energy of sticking is only a rough measure of the saddle's energy from the gas. RPBE has no dispersion term, so can put a state that dispersion binds, as it does a large adsorbed molecule, far too high. The methods' agreement is therefore also counted without it."], "members": [{"member": "strained by −3.0% in its plane", "note": "Its own record lists a doubt.", "r²SCAN+rVV10": -1.94, "HSE06-D3(BJ)": -2.11, "rev-vdW-DF2": -1.57, "RPBE": -0.97}, {"member": "strained by −1.5% in its plane", "r²SCAN+rVV10": -1.96, "HSE06-D3(BJ)": -2.12, "rev-vdW-DF2": -1.59, "RPBE": -1.01}, {"member": "none", "note": "Its own record lists a doubt.", "r²SCAN+rVV10": -1.96, "HSE06-D3(BJ)": -2.12, "rev-vdW-DF2": -1.6, "RPBE": -1.04}, {"member": "strained by +1.5% in its plane", "note": "Its own record lists a doubt.", "r²SCAN+rVV10": -1.98, "HSE06-D3(BJ)": -2.12, "rev-vdW-DF2": -1.61, "RPBE": -1.06}], "agreement": {"margin": 0.03, "all methods but RPBE": {"on_each_member's_sign": {"agree": 4, "disagree": 0}, "on_each_pair's_order": {"agree": 0, "disagree": 0, "too_close_to_tell": 6}}, "all methods": {"on_each_member's_sign": {"agree": 4, "disagree": 0}, "on_each_pair's_order": {"agree": 0, "disagree": 0, "too_close_to_tell": 6}}, "HSE06-D3(BJ) against r²SCAN+rVV10": {"on_each_member's_sign": {"agree": 4, "disagree": 0}, "on_each_pair's_order": {"agree": 0, "disagree": 0, "too_close_to_tell": 6}, "mean_difference": -0.158, "mean_absolute_difference_as_percent_of_the_mean_size": 8.0, "mean_absolute_difference_in_changes_between_members_as_percent_of_their_mean_size": null}, "rev-vdW-DF2 against r²SCAN+rVV10": {"on_each_member's_sign": {"agree": 4, "disagree": 0}, "on_each_pair's_order": {"agree": 1, "disagree": 0, "too_close_to_tell": 5}, "mean_difference": 0.367, "mean_absolute_difference_as_percent_of_the_mean_size": 18.7, "mean_absolute_difference_in_changes_between_members_as_percent_of_their_mean_size": null}, "RPBE against r²SCAN+rVV10": {"on_each_member's_sign": {"agree": 4, "disagree": 0}, "on_each_pair's_order": {"agree": 1, "disagree": 0, "too_close_to_tell": 5}, "mean_difference": 0.94, "mean_absolute_difference_as_percent_of_the_mean_size": 48.0, "mean_absolute_difference_in_changes_between_members_as_percent_of_their_mean_size": null}}}]}